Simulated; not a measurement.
{"series": "6 layers of BN", "what_changes": "the stacking", "about": "These values are gathered from the members' own records, and the series may have further members that aren't given here. A pair of members is compared in the methods that have both. The methods disagree on it if two put it in opposite orders, each by more than any stated margin, and it's otherwise too close to tell if one is within that margin. Signs are counted likewise. A percentage is null where the mean size is within the margin. Agreement between methods doesn't show that they're right.", "quantities": [{"quantity": "the potential's step, in mV", "methods_and_checks": ["Plane-wave PAW DFT in VASP, for free-standing layers with static nuclei, each in its method's own structure. Any values in HSE06 or the RPA are instead single points on the r²SCAN+rVV10 structures. Each layer's type of structure is assumed, and it may never have been made in that form. A stacking's letters are its planes' sites from the bottom, with capitals for the anions and a space between layers. A step is the electrostatic potential in the vacuum above less that below. r²SCAN+rVV10's steps are 10% off measured ones in bilayers and 20% in thicker stacks, for BN and dichalcogenides. It puts MoS₂'s above those of WS₂, MoSe₂ and WSe₂, where the one study of all four puts it lowest. Binding energies and gaps weren't checked against measurements. "], "members": [{"member": "Ab Bc Ab Bc Ab Bc", "r²SCAN+rVV10": 116.4, "LDA": 151.3, "HSE06-D3(BJ)": 110.1}, {"member": "Ab Bc Ab Bc Ca Ab", "r²SCAN+rVV10": 364.8, "LDA": 446.4, "HSE06-D3(BJ)": 345.7}, {"member": "Ab Bc Ab Bc Ca Bc", "r²SCAN+rVV10": 125.4, "LDA": 147.4, "HSE06-D3(BJ)": 119.1}, {"member": "Ab Bc Ab Ca Ab Bc", "r²SCAN+rVV10": 114.6, "LDA": 151.3, "HSE06-D3(BJ)": 108.6}, {"member": "Ab Bc Ab Ca Bc Ca", "r²SCAN+rVV10": -134.2, "LDA": -143.7, "HSE06-D3(BJ)": -127.8}, {"member": "Ab Bc Ca Ab Bc Ab", "r²SCAN+rVV10": 373.9, "LDA": 442.9, "HSE06-D3(BJ)": 354.6}, {"member": "Ab Bc Ca Ab Bc Ca", "r²SCAN+rVV10": 613.4, "LDA": 742.0, "HSE06-D3(BJ)": 582.1}, {"member": "Ab Bc Ca Ab Ca Ab", "r²SCAN+rVV10": 364.8, "LDA": 446.4, "HSE06-D3(BJ)": 345.6}, {"member": "Ab Bc Ca Ab Ca Bc", "r²SCAN+rVV10": 125.1, "LDA": 147.7, "HSE06-D3(BJ)": 118.8}, {"member": "Ab Bc Ca Bc Ab Bc", "r²SCAN+rVV10": 114.6, "LDA": 151.1, "HSE06-D3(BJ)": 108.0}, {"member": "Ab Bc Ca Bc Ca Ab", "r²SCAN+rVV10": 363.5, "LDA": 446.1, "HSE06-D3(BJ)": 345.0}, {"member": "Ab Bc Ca Bc Ca Bc", "r²SCAN+rVV10": 123.6, "LDA": 147.6, "HSE06-D3(BJ)": 117.0}, {"member": "Ab Ca Ab Bc Ab Bc", "r²SCAN+rVV10": 125.2, "LDA": 147.4, "HSE06-D3(BJ)": 118.9}, {"member": "Ab Ca Ab Bc Ca Ab", "r²SCAN+rVV10": 374.2, "LDA": 443.1, "HSE06-D3(BJ)": 355.0}, {"member": "Ab Ca Ab Ca Ab Bc", "r²SCAN+rVV10": 123.9, "LDA": 147.4, "HSE06-D3(BJ)": 117.4}, {"member": "Ab Ca Bc Ca Ab Bc", "r²SCAN+rVV10": 125.2, "LDA": 147.7, "HSE06-D3(BJ)": 118.8}], "agreement": {"margin": 2.0, "all methods": {"on_each_member's_sign": {"agree": 16, "disagree": 0}, "on_each_pair's_order": {"agree": 74, "disagree": 24, "too_close_to_tell": 22}}, "LDA against r²SCAN+rVV10": {"on_each_member's_sign": {"agree": 16, "disagree": 0}, "on_each_pair's_order": {"agree": 74, "disagree": 24, "too_close_to_tell": 22}, "mean_difference": 46.7, "mean_absolute_difference_as_percent_of_the_mean_size": 20.8, "mean_absolute_difference_in_changes_between_members_as_percent_of_their_mean_size": 20.5}, "HSE06-D3(BJ) against r²SCAN+rVV10": {"on_each_member's_sign": {"agree": 16, "disagree": 0}, "on_each_pair's_order": {"agree": 98, "disagree": 0, "too_close_to_tell": 22}, "mean_difference": -11.1, "mean_absolute_difference_as_percent_of_the_mean_size": 5.2, "mean_absolute_difference_in_changes_between_members_as_percent_of_their_mean_size": 5.1}}}, {"quantity": "the binding energy per interface, in meV/Å²"}, {"quantity": "the gap, in eV", "methods_and_checks": ["Plane-wave PAW DFT in VASP, for free-standing layers with static nuclei, each in its method's own structure. Any values in HSE06 or the RPA are instead single points on the r²SCAN+rVV10 structures. Each layer's type of structure is assumed, and it may never have been made in that form. A stacking's letters are its planes' sites from the bottom, with capitals for the anions and a space between layers. A step is the electrostatic potential in the vacuum above less that below. r²SCAN+rVV10's steps are 10% off measured ones in bilayers and 20% in thicker stacks, for BN and dichalcogenides. It puts MoS₂'s above those of WS₂, MoSe₂ and WSe₂, where the one study of all four puts it lowest. Binding energies and gaps weren't checked against measurements. "], "members": [{"member": "Ab Bc Ab Bc Ab Bc", "r²SCAN+rVV10": 4.909, "LDA": 4.18, "HSE06": 5.65}, {"member": "Ab Bc Ab Bc Ca Ab", "r²SCAN+rVV10": 4.668, "LDA": 3.889, "HSE06": 5.414}, {"member": "Ab Bc Ab Bc Ca Bc", "r²SCAN+rVV10": 4.764, "LDA": 4.014, "HSE06": 5.511}, {"member": "Ab Bc Ab Ca Ab Bc", "r²SCAN+rVV10": 4.788, "LDA": 4.039, "HSE06": 5.534}, {"member": "Ab Bc Ab Ca Bc Ca", "r²SCAN+rVV10": 4.665, "LDA": 3.903, "HSE06": 5.418}, {"member": "Ab Bc Ca Ab Bc Ab", "r²SCAN+rVV10": 4.494, "LDA": 3.703, "HSE06": 5.254}, {"member": "Ab Bc Ca Ab Bc Ca", "r²SCAN+rVV10": 4.408, "LDA": 3.586, "HSE06": 5.167}, {"member": "Ab Bc Ca Ab Ca Ab", "r²SCAN+rVV10": 4.618, "LDA": 3.848, "HSE06": 5.373}, {"member": "Ab Bc Ca Ab Ca Bc", "r²SCAN+rVV10": 4.595, "LDA": 3.824, "HSE06": 5.351}, {"member": "Ab Bc Ca Bc Ab Bc", "r²SCAN+rVV10": 4.729, "LDA": 3.98, "HSE06": 5.478}, {"member": "Ab Bc Ca Bc Ca Ab", "r²SCAN+rVV10": 4.69, "LDA": 3.908, "HSE06": 5.436}, {"member": "Ab Bc Ca Bc Ca Bc", "r²SCAN+rVV10": 4.762, "LDA": 4.01, "HSE06": 5.51}, {"member": "Ab Ca Ab Bc Ab Bc", "r²SCAN+rVV10": 4.795, "LDA": 4.053, "HSE06": 5.543}, {"member": "Ab Ca Ab Bc Ca Ab", "r²SCAN+rVV10": 4.575, "LDA": 3.783, "HSE06": 5.327}, {"member": "Ab Ca Ab Ca Ab Bc", "r²SCAN+rVV10": 4.856, "LDA": 4.097, "HSE06": 5.596}, {"member": "Ab Ca Bc Ca Ab Bc", "r²SCAN+rVV10": 4.709, "LDA": 3.934, "HSE06": 5.456}], "agreement": {"margin": 0.01, "all methods": {"on_each_member's_sign": {"agree": 16, "disagree": 0}, "on_each_pair's_order": {"agree": 116, "disagree": 0, "too_close_to_tell": 4}}, "LDA against r²SCAN+rVV10": {"on_each_member's_sign": {"agree": 16, "disagree": 0}, "on_each_pair's_order": {"agree": 116, "disagree": 0, "too_close_to_tell": 4}, "mean_difference": -0.767, "mean_absolute_difference_as_percent_of_the_mean_size": 16.4, "mean_absolute_difference_in_changes_between_members_as_percent_of_their_mean_size": 17.5}, "HSE06 against r²SCAN+rVV10": {"on_each_member's_sign": {"agree": 16, "disagree": 0}, "on_each_pair's_order": {"agree": 117, "disagree": 0, "too_close_to_tell": 3}, "mean_difference": 0.75, "mean_absolute_difference_as_percent_of_the_mean_size": 16.0, "mean_absolute_difference_in_changes_between_members_as_percent_of_their_mean_size": 4.5}}}]}